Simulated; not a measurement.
{"formula": "MgIn6WO12", "space_group": "P-1", "property": "phonon spectrum", "method": {"name": "harmonic phonons by finite displacements in r²SCAN+U", "program": "The DFT code for the forces and phonopy 4.13 for the interpolation, with our own scripts for the force constants and sums", "known_error": "In our tests of r²SCAN on magnetic insulators, mostly with a U, the highest optical frequency at Γ, without any longitudinal shift, was typically 1% from the measured one and at worst 35% (17 crystals), and the entropy, which lacks the spins' part, up to 22% too low (4)."}, "notes": ["The force constants are from frozen waves at 8 distinct wavevectors, on a superlattice that is at least 12 Å across.", "The LO–TO splitting is from Born charges and ε∞ found by perturbation theory with PBEsol+U, on the crystal as relaxed in PBEsol+U, with a U of 6.2 eV on W, so the longitudinal modes and the highest frequency are less sure than the rest.", "The sums over the modes are given whether or not the crystal survives to each temperature, and leave out anharmonicity, thermal expansion and the spins' part.", "An instability between the calculated wavevectors could be missed, as could a weak one to a uniform strain.", "The Debye temperature is that of a Debye spectrum with the same mean frequency, and can lie far from the usual one, which rests on the sound waves.", "The dispersion's lines are in the reciprocal axes of the conventional cell, and run from Γ up to the wave that doubles the primitive cell. A point with * is interpolated, which is least sure for the lowest branches, and can make a real mode imaginary. At ζ = 0 the longitudinal modes have their shift for that direction.", "Wavevectors q are in the reciprocal axes of the conventional cell.", "The values leave out spin–orbit coupling.", "The remaining notes are on the crystal's structure and ground state.", "The crystal's structure is within 0.1 Å of space group R-3.", "The gap in r²SCAN+U may be too narrow, but a U on Mo or W can also open a gap in a crystal that is really a metal.", "The magnetic orders were compared without spin–orbit coupling, which is strong on W, and can change which is lowest.", "r²SCAN+U can choose the wrong magnetic order, or give one to a crystal that really has none.", "With a U, an order of the d orbitals can distort a crystal far more than it really does."], "caution": "Some of these results are doubtful; see the notes after them.", "structure": {"cell": {"a": 6.303, "b": 6.316, "c": 6.351, "alpha": 92.33, "beta": 91.85, "gamma": 91.74}, "sites": [["Mg", "1a", 0, 0, 0], ["In", "2i", 0.0569, 0.7613, 0.574], ["In", "2i", 0.2414, 0.4252, 0.9444], ["In", "2i", 0.4253, 0.9418, 0.2377], ["W", "1h", 0.5, 0.5, 0.5], ["O", "2i", 0.0433, 0.6879, 0.8964], ["O", "2i", 0.0967, 0.9524, 0.3101], ["O", "2i", 0.1993, 0.4241, 0.5811], ["O", "2i", 0.3079, 0.0959, 0.9568], ["O", "2i", 0.424, 0.8046, 0.5679], ["O", "2i", 0.4302, 0.5866, 0.1918]], "relaxed_in": "r²SCAN+U (U = 3 eV on W)", "starting_structure": "a calculated one from the Materials Project"}, "values": {"has_imaginary_modes": false, "highest_frequency_cm-1": 698, "optical_frequencies_at_gamma_cm-1": [94, 99, 108, 127, 128, 136, 138, 138, 153, 159, 167, 172, 174, 199, 201, 203, 213, 226, 260, 265, 273, 277, 284, 299, 300, 302, 317, 321, 332, 356, 359, 366, 373, 373, 384, 386, 397, 405, 415, 453, 475, 480, 481, 485, 499, 505, 524, 536, 566, 569, 571, 579, 596, 612, 617, 620, 696], "frequencies_at_zone_boundary_cm-1": {"q = (1/2, 0, 0)": [60, 78, 78, 80, 109, 120, 121, 124, 133, 138, 144, 145, 151, 156, 165, 179, 179, 205, 206, 219, 222, 225, 276, 286, 291, 296, 302, 308, 320, 320, 323, 330, 347, 355, 358, 362, 376, 384, 393, 394, 404, 430, 448, 477, 484, 490, 517, 521, 528, 540, 543, 564, 571, 584, 587, 601, 620, 635, 635, 695], "q = (0, 1/2, 0)": [62, 74, 78, 83, 114, 120, 120, 123, 131, 141, 146, 146, 149, 152, 165, 173, 177, 205, 212, 217, 222, 229, 273, 281, 290, 297, 298, 307, 311, 315, 316, 328, 342, 363, 363, 365, 381, 391, 397, 397, 413, 430, 453, 481, 484, 491, 506, 524, 529, 534, 549, 566, 569, 582, 589, 609, 619, 624, 635, 696], "q = (0, 0, 1/2)": [63, 75, 78, 81, 110, 119, 122, 125, 132, 138, 141, 150, 151, 152, 162, 180, 183, 200, 208, 211, 224, 241, 271, 276, 279, 292, 297, 298, 315, 319, 327, 336, 337, 356, 357, 369, 379, 383, 390, 403, 408, 427, 458, 471, 489, 492, 506, 525, 529, 536, 544, 563, 568, 585, 590, 613, 616, 620, 630, 696], "q = (1/2, 0, 1/2)": [82, 88, 99, 99, 102, 105, 108, 118, 121, 131, 143, 153, 159, 165, 176, 177, 185, 188, 210, 214, 220, 230, 268, 274, 285, 288, 295, 310, 317, 319, 327, 332, 333, 350, 360, 370, 371, 381, 396, 398, 407, 412, 469, 471, 475, 503, 517, 524, 531, 532, 547, 550, 581, 589, 595, 608, 610, 621, 641, 695], "q = (1/2, 1/2, 1/2)": [83, 86, 92, 94, 96, 111, 120, 122, 131, 131, 132, 148, 151, 153, 177, 192, 193, 199, 201, 202, 221, 235, 279, 280, 281, 288, 288, 298, 315, 319, 326, 336, 342, 347, 355, 360, 377, 380, 399, 399, 415, 424, 460, 469, 479, 500, 510, 522, 532, 540, 543, 546, 574, 605, 606, 609, 614, 624, 626, 695], "q = (0, 1/2, 1/2)": [84, 84, 96, 100, 101, 104, 116, 118, 118, 130, 146, 148, 163, 165, 174, 176, 186, 194, 205, 208, 219, 235, 256, 279, 286, 292, 302, 309, 310, 326, 326, 333, 340, 353, 360, 364, 372, 379, 386, 394, 413, 424, 469, 471, 477, 506, 520, 522, 529, 538, 540, 556, 579, 585, 605, 606, 609, 620, 634, 696], "q = (1/2, 1/2, 0)": [85, 86, 90, 100, 105, 109, 110, 119, 119, 133, 144, 148, 160, 161, 177, 178, 178, 196, 212, 212, 218, 221, 275, 281, 292, 297, 299, 307, 310, 319, 321, 330, 346, 350, 357, 364, 376, 387, 388, 392, 412, 419, 460, 471, 478, 507, 521, 526, 532, 536, 540, 550, 586, 593, 599, 600, 604, 620, 645, 695]}, "dispersion_cm-1": {"(ζ, 0, 0)": {"ζ = 0": [0, 0, 0, 94, 99, 109, 128, 129, 136, 138, 138, 153, 159, 167, 172, 175, 200, 201, 212, 213, 226, 260, 268, 277, 284, 287, 300, 302, 311, 317, 322, 332, 359, 363, 373, 373, 382, 386, 393, 398, 412, 415, 459, 478, 480, 485, 499, 503, 524, 530, 558, 566, 571, 576, 591, 612, 617, 620, 630, 696], "ζ = 1/4*": [37, 42, 75, 90, 106, 111, 120, 122, 126, 135, 143, 154, 158, 163, 172, 180, 186, 206, 210, 217, 220, 239, 273, 283, 286, 293, 300, 306, 315, 321, 324, 330, 348, 360, 364, 370, 376, 382, 394, 401, 407, 423, 453, 476, 483, 489, 505, 514, 528, 530, 554, 567, 570, 578, 589, 607, 619, 626, 634, 696], "ζ = 1/2": [60, 78, 78, 80, 109, 120, 121, 124, 133, 138, 144, 145, 151, 156, 165, 179, 179, 205, 206, 219, 222, 225, 276, 286, 291, 296, 302, 308, 320, 320, 323, 330, 347, 355, 358, 362, 376, 384, 393, 394, 404, 430, 448, 477, 484, 490, 517, 521, 528, 540, 543, 564, 571, 584, 587, 601, 620, 635, 635, 695]}, "(0, ζ, 0)": {"ζ = 0": [0, 0, 0, 94, 99, 108, 127, 128, 136, 138, 138, 153, 159, 167, 172, 175, 199, 201, 213, 213, 226, 260, 271, 277, 278, 284, 300, 302, 309, 317, 321, 332, 357, 359, 368, 373, 373, 385, 386, 404, 415, 429, 467, 480, 480, 485, 497, 499, 522, 534, 565, 566, 571, 572, 589, 612, 617, 620, 629, 696], "ζ = 1/4*": [36, 43, 75, 92, 104, 109, 118, 126, 130, 137, 139, 155, 159, 161, 172, 175, 187, 206, 209, 214, 224, 243, 271, 279, 287, 291, 303, 303, 306, 316, 324, 330, 346, 361, 363, 370, 380, 387, 389, 403, 415, 428, 455, 482, 486, 492, 498, 511, 524, 535, 559, 564, 571, 577, 589, 612, 618, 620, 633, 696], "ζ = 1/2": [62, 74, 78, 83, 114, 120, 120, 123, 131, 141, 146, 146, 149, 152, 165, 173, 177, 205, 212, 217, 222, 229, 273, 281, 290, 297, 298, 307, 311, 315, 316, 328, 342, 363, 363, 365, 381, 391, 397, 397, 413, 430, 453, 481, 484, 491, 506, 524, 529, 534, 549, 566, 569, 582, 589, 609, 619, 624, 635, 696]}, "(0, 0, ζ)": {"ζ = 0": [0, 0, 0, 94, 100, 108, 127, 128, 136, 138, 138, 153, 159, 167, 172, 177, 201, 202, 206, 213, 226, 260, 265, 277, 277, 284, 300, 302, 309, 317, 321, 332, 357, 359, 366, 373, 373, 386, 391, 404, 415, 426, 464, 477, 480, 485, 499, 500, 524, 534, 557, 566, 571, 574, 596, 612, 617, 619, 620, 696], "ζ = 1/4*": [37, 42, 75, 93, 104, 106, 118, 125, 131, 135, 140, 156, 159, 160, 171, 180, 189, 200, 206, 215, 223, 251, 267, 279, 281, 285, 291, 305, 315, 318, 325, 330, 347, 362, 364, 368, 371, 386, 389, 406, 412, 425, 460, 472, 485, 492, 501, 514, 525, 536, 552, 563, 572, 577, 594, 614, 615, 619, 626, 696], "ζ = 1/2": [63, 75, 78, 81, 110, 119, 122, 125, 132, 138, 141, 150, 151, 152, 162, 180, 183, 200, 208, 211, 224, 241, 271, 276, 279, 292, 297, 298, 315, 319, 327, 336, 337, 356, 357, 369, 379, 383, 390, 403, 408, 427, 458, 471, 489, 492, 506, 525, 529, 536, 544, 563, 568, 585, 590, 613, 616, 620, 630, 696]}}, "density_of_states": {"bin_width_cm-1": 40, "percent_of_modes": [0, 2, 9, 10, 7, 7, 3, 10, 8, 8, 4, 3, 6, 7, 5, 7, 0, 2]}, "mean_frequency_cm-1": 335, "mean_frequency_by_element_cm-1": {"Mg": 349, "In": 172, "W": 173, "O": 430}, "debye_temperature_of_the_mean_frequency_K": 643, "widest_gap_cm-1": 48, "branch_groups": [{"branches": 59, "range_cm-1": [0, 645], "kinetic_energy_percent": {"O": 59, "In": 30}}, {"branches": 1, "range_cm-1": [693, 698], "kinetic_energy_percent": {"O": 99}}], "zero_point_energy_meV_per_atom": 62.4, "vibrational_free_energy_meV_per_atom": {"50 K": 62, "100 K": 61, "200 K": 51, "298 K": 34, "600 K": -55, "1000 K": -229}, "vibrational_entropy_J_per_K_mol_atoms": {"50 K": 1.3, "100 K": 4.9, "200 K": 13.1, "298 K": 20.2, "600 K": 35.5, "1000 K": 47.7}, "isochoric_heat_capacity_J_per_K_mol_atoms": {"50 K": 3.0, "100 K": 8.1, "200 K": 15.7, "298 K": 19.6, "600 K": 23.4, "1000 K": 24.3}, "isochoric_specific_heat_at_298_K_J_per_g_K": 0.36, "mean_on_site_force_constant_N_per_m": {"Mg": 189, "In": 255, "W": 462, "O": 193}, "rms_displacement_along_one_axis_at_298_K_Å": {"Mg": 0.072, "In": 0.066, "W": 0.059, "O": 0.077}, "rms_displacement_along_one_axis_at_0_K_Å": {"Mg": 0.048, "In": 0.033, "W": 0.027, "O": 0.054}, "rms_displacement_by_axis_at_298_K_Å": {"Mg": {"a": 0.07, "b": 0.073, "c": 0.072}, "In": {"a": 0.066, "b": 0.066, "c": 0.065}, "W": {"a": 0.061, "b": 0.059, "c": 0.056}, "O": {"a": 0.078, "b": 0.077, "c": 0.077}}}, "ground_state": {"method": "r²SCAN+U", "program": "dft", "energy_above_hull_meV_per_atom": 57, "magnetic_order": "antiferromagnetic"}, "notes_on_the_results": {"notes": ["The optical frequencies at Γ are without the shift of the longitudinal modes, which takes none above the highest.", "The zone's boundary is listed only where a wave doubles the cell. The softest mode there has 56% of its kinetic energy on In, 33% on W and 11% on O. W moves furthest.", "The forces are those of its calculated antiferromagnetic order at 0 K.", "Its d or f orbitals are ordered, and how its modes split depends on which of their states the search found.", "The remaining notes are on the crystal's structure and ground state.", "The crystal's relaxation began in space group R-3 with 20 atoms in the primitive cell, and didn't keep that symmetry.", "Learned potentials relaxed some other structures of this formula and put them higher, and DFT didn't calculate them, so one may still be lower.", "The lowest calculated mixture of competing phases rests on the fitted energy of W, with which that metal's compounds are usually off by 0.1 eV for each of its atoms, and seldom by over 0.3. Alloys and other metal-rich compounds of W are left out in r²SCAN+U, and one of them might lower the mixture."]}, "run_times": {"this_property": ["r²SCAN+U single point, 291 runs (spin-polarised): from 50 s (40 atoms, 128 k-points) to 13 min (80 atoms, 4×4×4 k-mesh) on 16 vCPUs, summing to 18 h.", "PBEsol+U single point, 4 runs (40 atoms, spin-polarised): from 7 s (24 k-points) to 60 s (96 k-points) on 16 vCPUs, summing to 2.3 min.", "PBEsol+U search for the lowest filling of the orbitals (40 atoms, 6 k-points, spin-polarised, light settings): 2.4 min on 4 vCPUs (AMD EPYC).", "PBEsol+U relaxation (40 atoms, 40 k-points, spin-polarised, 6 steps): 33 s on 16 vCPUs (AMD EPYC).", "PBEsol+U single point with band energies, 3 runs (40 atoms, 72 k-points, spin-polarised): from 21 s (bands at 15 k-points) to 4.0 min (bands at 143 k-points) on 16 vCPUs, summing to 4.8 min.", "PBEsol+U DFPT permittivity and Born charges with their ground state (40 atoms, 48 k-points, further k-points of its own for the field's response, spin-polarised): 6.2 min on 16 vCPUs (AMD EPYC).", "phonopy, phonon spectrum and thermal properties from given force constants (20 atoms): 27 s on 4 vCPUs (Intel Xeon).", "phonopy, phonon density of states from given force constants (20 atoms): 11 s on 4 vCPUs (Intel Xeon).", "phonopy, phonon dispersion from given force constants (20 atoms): 2 s on 4 vCPUs (Intel Xeon).", "Together these used 286 vCPU-hours."]}}